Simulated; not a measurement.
{"formula": "Rb3AgF4", "space_group": "Pmn2_1", "property": "refractive index and optical absorption", "method": {"name": "r²SCAN by independent particles, moved to HSE06's gap, without excitons, local fields, phonons or spin–orbit coupling", "program": "dft", "known_error": "In our tests on 54 crystals with direct gaps over 1.2 eV, it missed the refractive index measured below the gap by 3% on average, while Abbe numbers were about a quarter too high, and absorption near the edge was often only half the measured."}, "notes": ["The onsets rest on HSE06's gap, which is too narrow in such halides, and leave out excitons, which lower a real edge and so take back part of that error. In our tests on five, that gap lay from 1.5 eV under the measured edge of absorption to 0.3 above it.", "The remaining notes are on the crystal's structure and ground state.", "r²SCAN puts Cu's and Ag's filled d levels too high, so such a compound's gap is typically 1 to 2 eV too narrow, and can close."], "structure": {"cell": {"a": 10.741, "b": 5.538, "c": 5.537}, "sites": [["Rb", "2a", 0, 0.2482, 0], ["Rb", "4b", 0.25, 0.2506, 0.4984], ["Ag", "2a", 0, 0.7304, 0.48], ["F", "2a", 0, 0.2832, 0.5021], ["F", "2a", 0, 0.7497, 0.0323], ["F", "4b", 0.2175, 0.753, 0.501]], "relaxed_in": "r²SCAN", "starting_structure": "a calculated one from the Alexandria database"}, "values": {"refractive_index_at_long_wavelengths": 1.5, "electronic_permittivity": 2.26, "refractive_index_at_589_nm": 1.51, "refractive_index_at_589_nm_by_polarisation": {"along a": 1.51, "along b": 1.52, "along c": 1.52}, "birefringence_at_long_wavelengths": 0.006, "birefringence_at_589_nm": 0.007, "abbe_number": 62, "onset_of_direct_absorption_at_1_per_μm_eV": 5.08, "onset_above_band_gap_eV": 0.81, "onset_of_direct_absorption_at_10_per_μm_eV": 6.53, "direct_absorption_at_589_nm_per_μm": 0, "efficiency_of_an_ideal_solar_cell_0.5_μm_thick_by_direct_absorption_percent": 0.0}, "ground_state": {"method": "r²SCAN", "program": "dft", "energy_above_hull_meV_per_atom": 38, "magnetic_order": "none"}, "notes_on_the_results": {"notes": ["Every transition is moved up by 1.42 eV, which makes the least direct gap 4.77 eV, as in HSE06. The band gap in HSE06 is 4.27 eV, and without phonons nothing is absorbed between the two.", "The transition across r²SCAN's least direct gap, at Γ, is weak: its Kane energy 2|p|²/m is 0.01 eV, as a mean over polarisations (0.00 along a, 0.02 along b and 0.01 along c). That is summed over the 2 transitions within about 0.03 eV of the lowest. The first transition at that point whose mean Kane energy is 1 eV or more lies 1.97 eV higher.", "Direct absorption that is under 1 per μm, but can still matter in a thick piece, begins at the least direct gap of 4.77 eV.", "Some polarisation reaches 1 per μm at 4.99 eV, and at 6.29 eV all of them do, a spread of 1.30 eV. By axis, it is first reached at 6.29 eV along a, 4.99 eV along b and 5.00 eV along c.", "Up to 12 eV, the mean ε₂, smoothed by 0.1 eV, has peaks of 0.41 at 6.5 eV, 1.1 at 8.8 eV, 1.1 at 10.6 eV and 1.2 at 11.5 eV."]}, "run_times": {"this_property": ["HSE06 single point (16 atoms, 32 k-points): 27 s on 16 vCPUs (Intel Xeon).", "r²SCAN single point with independent-particle optics (16 atoms, 48 k-points, 24-point k-mesh for the optics, 137 bands, k·p interpolation between the k-points): 1.9 min on 4 vCPUs (Intel Xeon).", "r²SCAN single point with independent-particle optics (16 atoms, 48 k-points, 1 k-point for the optics, 30 empty bands): 59 s on 4 vCPUs (Intel Xeon).", "Together these used 19 vCPU-minutes."]}}